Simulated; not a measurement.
{"film": "amorphous HfSiO₄", "guest": "Sr", "charge": "+2", "method": "Plane-wave PAW DFT in our DFT code, at Γ, in fixed periodic cells with one added atom of the guest. Many starts were proposed by a learned potential, and r²SCAN found every structure here, with a cutoff of 330 eV, coarse grids and a held total spin. Energies are single points at those structures, with a free spin and the program's search for lower electronic states, in r²SCAN, r²SCAN+rVV10 and PBEsol at 570 eV, and in HSE06 and DD-PBE0 at 510 eV. (The cutoffs are smooth, and the program's warnings quote their upper ends, 10% higher.) Another method may prefer another site, spin or path than r²SCAN's. DD-PBE0 is PBE0 with 1/ε∞ of exact exchange, here 0.33. A full shell with a wide gap was tested for a magnetic state only in r²SCAN. There is no spin–orbit coupling, and no thermal or zero-point term. A cell's highest filled and lowest empty Kohn–Sham levels are given where they lie at the guest, shifted for its images, which can put them outside the gap.", "cells": "The film is modelled by 6 periodic cells, with no surface, which were chosen from 8 for a low energy, a wide gap and few dangling bonds. First the learned potential PET-MAD-S 1.6 quenched them from the melt at a median rate of about 70 K/ps, with springs to keep hot anions from pairing. r²SCAN, in an earlier build of our DFT code, then aged each by keeping whichever of over 100 local disturbances lowered it, and r²SCAN+rVV10 relaxed it to zero stress. This record uses 3 of them.", "check_against_measurements": "This film and charge haven't been checked. In the method's main check, which it missed, singly charged ions' barriers in SiO₂ and As₂Se₃ were about a quarter too low. Six looser comparisons were from 56% too low to 31% too high, and four disputed or doubtful measurements were missed by factors of 2 to 9.", "known_errors": "Cells' barriers scatter by a median 21% of their mean. A missed chain leaves a barrier too high, and a missed site too low. Searched twice as hard from another seed, 11 barriers under 2.8 eV moved by a mean of 7% (37% at worst). Higher ones are usually too high: 11 moved by a mean of 12% (39% at worst), mostly downwards. The RPA, at r²SCAN's structures, differed from 113 full shells' barriers by a mean of 4%, and VASP's r²SCAN from 14 barriers by 1%. In cells four times as large, 9 barriers at charge +1 moved by a mean of 1.4%, and 3 other saddles weren't found again. Real films have rarer and deeper traps, and other defects, than a few small cells do.", "film_alone": {"atoms_in_a_cell": {"Hf": 18, "O": 72, "Si": 18}, "density_g_per_cm3": 5.52, "r²SCAN_permittivity_at_Γ_as_a_median_of_three_cells": {"static": 8.7, "optical": 3.03}, "gap_at_Γ_eV": {"r²SCAN": 4.81, "r²SCAN+rVV10": 4.77, "PBEsol": 4.25, "HSE06": 5.96, "DD-PBE0": 7.52}}, "definitions": "A cell's barrier is the highest top on the lowest chain of hops found that takes the guest from its lowest site to a site at least 10 Å away, and counts from the lowest site. The search, in r²SCAN, pulled the guest from the low sites in many directions, ran elastic bands between some of them, converged the saddles that mattered, and relaxed to both sides of each. The other methods were run only at the first site and r²SCAN's one or two highest tops, so they can miss their own highest. It's that atom's own barrier, with no field and no other defect. The charge is the whole cell's, and the barrier has no correction for its images. The film's strain energy is that of its atoms as they stand, with the guest taken away, over the untouched film. Its lasting change compares the last site with the first, each emptied and relaxed. Two of the film's atoms count as bonded up to 0.33 Å over their covalent radii's sum, unless both are Si, Ge, B or P and they share two or more N, O or C neighbours. A bond is listed as broken or made only if their distance also changes by over 0.5 Å, and a metal's contacts with metals, Si or Ge aren't listed.", "this_charge's_mean_energy_over_the_stablest_at_mid-gap_eV": {"r²SCAN": 0.0, "HSE06": 0.0}, "methods_spread_percent_of_r²SCAN's": 10, "methods_agree_on_the_cells'_order": true, "by_cell": {"cell 1": {"search": "11 paths that a learned potential proposed, 342 pulls (4 of them drawing together atoms of the film that had lost a bond) and 4 bands met 56 sites and 36 converged saddles, in 11,072 force calls, of which the last 7,162 gained little or nothing.", "r²SCAN": {"lowest_site": {"film's_bonds_changed": {"broken": {"Hf–O": 3}, "made": {"Hf–O": 3}}, "neighbours_Å": "O 2.42, O 2.42, O 2.55, O 2.57, O 2.63, O 2.71, O 2.74", "guest's_Bader_charge_e": 1.69, "cell's_moment_μB": 0, "film's_strain_energy_eV": 1.39, "atoms_within_3.6_Å_of_the_guest_xyz": "O 2.16 -0.99 -0.48; O 0.63 0.99 2.12; O 0.19 -0.09 -2.54; O -2.39 -0.91 0.27; O 0.46 -2.23 1.31; O -2.03 0.75 -1.64; O 1.12 2.34 -0.89; O -1.90 1.95 1.81; Si -1.08 0.89 -2.95; Si -0.41 2.29 2.36; Si -3.18 -0.15 -0.95; Si 1.91 0.42 2.99; Hf 2.46 -2.46 0.90"}, "highest_top": {"distance_from_the_lowest_site_Å": 6.5, "film's_bonds_changed_since_then": "none", "neighbours_Å": "O 2.30, O 2.33, O 2.35, O 2.44, O 2.60, O 2.81, O 2.96", "guest's_Bader_charge_e": 1.62, "cell's_moment_μB": 0, "film's_strain_energy_eV": 2.47, "atoms_within_3.6_Å_of_the_guest_xyz": "O 0.40 -0.04 2.27; O -0.84 1.80 -1.21; O 0.09 -2.12 -1.01; O 1.59 -0.22 -1.84; O 0.06 2.28 1.25; O -0.28 -2.32 1.56; Si 0.68 -1.46 -2.38; Si -0.81 -1.15 2.57; O -2.18 -0.56 1.92; Si 0.83 1.51 2.47; Si -0.42 3.02 -0.17; O -0.68 -0.71 -2.98; Si -0.53 -3.10 0.13; O 2.85 1.87 -0.34; Hf -1.90 0.98 -2.73"}, "hops": [{"top_eV": 1.96, "neighbours_at_the_top_Å": "O 2.37, O 2.40, O 2.45, O 2.45, O 2.74, O 2.76, O 3.00", "next_site_eV": 0.84, "neighbours_there_Å": "O 2.41, O 2.44, O 2.48, O 2.50, O 2.62, O 2.62, O 2.76", "guest_moves_Å": 5.4, "film's_largest_move_Å": 0.9, "lesser_sites_passed": 2}, {"top_eV": 1.94, "neighbours_at_the_top_Å": "O 2.31, O 2.33, O 2.49, O 2.55, O 2.68, O 2.77", "next_site_eV": 0.19, "neighbours_there_Å": "O 2.54, O 2.57, O 2.59, O 2.77, O 2.82, O 2.84, O 2.96", "guest_moves_Å": 5.2, "film's_largest_move_Å": 0.9, "lesser_sites_passed": 2}, {"top_eV": 0.87, "neighbours_at_the_top_Å": "O 2.51, O 2.78, O 2.80, O 2.88, O 2.92, O 3.03", "next_site_eV": 0.07, "neighbours_there_Å": "O 2.58, O 2.67, O 2.68, O 2.71, O 2.76, O 2.89, O 2.92", "guest_moves_Å": 1.8, "film's_largest_move_Å": 1.0, "lesser_sites_passed": 3}, {"top_eV": 1.79, "neighbours_at_the_top_Å": "O 2.36, O 2.50, O 2.58, O 2.61, O 2.75, O 3.12", "next_site_eV": 0.68, "neighbours_there_Å": "O 2.48, O 2.49, O 2.50, O 2.54, O 2.58, O 2.62, O 2.71, O 2.82", "guest_moves_Å": 3.9, "film's_largest_move_Å": 0.3}, {"top_eV": 3.26, "neighbours_at_the_top_Å": "O 2.30, O 2.33, O 2.35, O 2.44, O 2.60, O 2.81, O 2.96", "next_site_eV": 0.84, "neighbours_there_Å": "O 2.41, O 2.44, O 2.48, O 2.50, O 2.62, O 2.62, O 2.76", "guest_moves_Å": 5.1, "film's_largest_move_Å": 1.1, "lesser_sites_passed": 1}, {"top_eV": 1.94, "neighbours_at_the_top_Å": "O 2.31, O 2.33, O 2.49, O 2.55, O 2.68, O 2.77", "next_site_eV": 0.19, "neighbours_there_Å": "O 2.54, O 2.57, O 2.59, O 2.77, O 2.82, O 2.84, O 2.96", "guest_moves_Å": 5.2, "film's_largest_move_Å": 0.9, "lesser_sites_passed": 2}], "film's_bonds_changed_at_the_end": "none", "lasting_change_in_the_film_eV": 0.0}}, "cell 2": {"search": "5 paths that a learned potential proposed, 578 pulls and 17 bands met 67 sites and 28 converged saddles, in 13,305 force calls, of which the last 4,982 gained little or nothing.", "r²SCAN": {"lowest_site": {"film's_bonds_changed": {"broken": {"Hf–O": 1}}, "neighbours_Å": "O 2.53, O 2.54, O 2.56, O 2.58, O 2.69, O 2.73, O 2.74, O 2.89", "guest's_Bader_charge_e": 1.69, "cell's_moment_μB": 0, "film's_strain_energy_eV": 1.57, "atoms_within_3.6_Å_of_the_guest_xyz": "O 1.02 -2.12 -0.91; O -1.65 -1.58 -1.10; O -1.99 1.15 -1.12; O -0.55 -2.08 1.43; O 2.30 1.17 0.74; O -1.63 0.98 1.96; O 0.88 2.47 -0.78; O 1.37 -0.40 2.52; Si 1.96 1.05 2.33; Hf -0.60 -3.22 -0.16; Si 2.47 2.25 -0.48; O 0.74 2.11 2.73; Hf -3.14 -0.54 -1.60; Si -0.91 2.36 2.54"}, "highest_top": {"distance_from_the_lowest_site_Å": 8.4, "film's_bonds_changed_since_then": {"broken": {"Hf–O": 2, "Si–O": 1}, "made": {"Hf–O": 5, "Si–O": 1}}, "neighbours_Å": "O 2.26, O 2.42, O 2.43, O 2.47, O 2.52, O 2.58", "guest's_Bader_charge_e": 1.62, "cell's_moment_μB": 0, "film's_strain_energy_eV": 3.09, "atoms_within_3.6_Å_of_the_guest_xyz": "O -0.86 1.27 1.65; O 0.33 -1.68 -1.71; O 1.47 -1.56 1.15; O -1.86 -0.30 -1.59; O 1.73 1.26 1.34; O 0.57 2.32 -0.98; Si -1.09 -1.44 -2.44; Hf 0.56 2.80 1.13; Hf 1.84 -2.44 -0.67; O -3.04 0.02 1.03; Si -2.28 0.75 2.26; O 3.12 -0.88 -0.73"}, "hops": [{"top_eV": 1.12, "neighbours_at_the_top_Å": "O 2.29, O 2.45, O 2.53, O 2.56, O 3.05", "next_site_eV": 0.5, "neighbours_there_Å": "O 2.33, O 2.51, O 2.57, O 2.62, O 2.65, O 3.05", "guest_moves_Å": 2.9, "film's_largest_move_Å": 0.6, "lesser_sites_passed": 1}, {"top_eV": 0.9, "neighbours_at_the_top_Å": "O 2.36, O 2.42, O 2.46, O 2.46, O 2.92, O 3.09", "next_site_eV": 0.43, "neighbours_there_Å": "O 2.46, O 2.46, O 2.50, O 2.50, O 2.51, O 2.57", "guest_moves_Å": 3.4, "film's_largest_move_Å": 0.7, "lesser_sites_passed": 1}, {"top_eV": 1.2, "neighbours_at_the_top_Å": "O 2.56, O 2.56, O 2.59, O 2.60, O 2.67, O 2.74, O 3.17", "next_site_eV": 1.0, "neighbours_there_Å": "O 2.54, O 2.57, O 2.57, O 2.58, O 2.65, O 2.75", "guest_moves_Å": 2.7, "film's_largest_move_Å": 0.9, "lesser_sites_passed": 1}, {"top_eV": 2.45, "neighbours_at_the_top_Å": "O 2.39, O 2.42, O 2.44, O 2.48, O 2.67, O 2.87, O 2.87, O 3.01", "next_site_eV": 1.31, "neighbours_there_Å": "O 2.35, O 2.42, O 2.47, O 2.49, O 2.65, O 2.82, O 2.87, O 3.08", "guest_moves_Å": 2.2, "film's_largest_move_Å": 1.3, "lesser_sites_passed": 1}, {"top_eV": 1.85, "neighbours_at_the_top_Å": "O 2.35, O 2.41, O 2.54, O 2.57, O 2.86, O 2.92", "next_site_eV": 0.28, "neighbours_there_Å": "O 2.46, O 2.47, O 2.47, O 2.49, O 2.53, O 2.56", "guest_moves_Å": 4.4, "film's_largest_move_Å": 1.0, "lesser_sites_passed": 2}, {"top_eV": 2.84, "neighbours_at_the_top_Å": "O 2.26, O 2.42, O 2.43, O 2.47, O 2.52, O 2.58", "next_site_eV": 2.04, "neighbours_there_Å": "O 2.43, O 2.48, O 2.52, O 2.56, O 2.59, O 2.62, O 2.65, O 3.07", "guest_moves_Å": 8.1, "film's_largest_move_Å": 1.0, "lesser_sites_passed": 3}], "film's_bonds_changed_at_the_end": {"broken": {"Hf–O": 1, "Si–O": 1}, "made": {"Hf–O": 2, "Si–O": 1}}, "lasting_change_in_the_film_eV": 0.28}}, "cell 3": {"search": "9 paths that a learned potential proposed, 417 pulls (11 of them drawing together atoms of the film that had lost a bond) and 8 bands met 60 sites and 34 converged saddles, in 13,552 force calls, of which the last 7,266 gained little or nothing.", "r²SCAN": {"lowest_site": {"film's_bonds_changed": {"broken": {"Hf–O": 1, "Si–O": 1}, "made": {"Si–O": 1}}, "neighbours_Å": "O 2.42, O 2.44, O 2.54, O 2.65, O 2.86, O 2.94, O 2.94, O 2.95", "guest's_Bader_charge_e": 1.69, "cell's_moment_μB": 0, "film's_strain_energy_eV": 1.45, "atoms_within_3.6_Å_of_the_guest_xyz": "O 1.20 2.10 -0.17; O -1.82 -1.22 -1.06; O 0.09 -2.05 1.50; O 0.64 -1.08 -2.33; O 2.19 -1.84 0.09; O -1.07 0.42 2.71; O -2.82 0.84 0.14; O -0.49 1.61 -2.43; O 3.19 0.42 0.59; Si -3.23 -0.54 -0.63; Si 1.50 -2.80 1.21; Si 2.78 1.97 0.22; Hf -0.90 -2.33 -2.51; Hf 0.07 3.29 -1.40"}, "highest_top": {"distance_from_the_lowest_site_Å": 11.6, "film's_bonds_changed_since_then": {"broken": {"Hf–O": 1, "Si–O": 1}}, "neighbours_Å": "O 2.33, O 2.35, O 2.40, O 2.57, O 2.74, O 2.81, O 2.83, O 2.85, O 2.95", "guest's_Bader_charge_e": 1.62, "cell's_moment_μB": 0, "film's_strain_energy_eV": 2.83, "atoms_within_3.6_Å_of_the_guest_xyz": "O -2.20 0.70 0.28; O 0.13 -1.80 -1.51; O 1.69 1.66 0.39; O -1.00 -0.15 2.37; O 1.59 0.00 2.23; O 0.75 -2.31 1.41; O -0.38 2.61 -1.02; O -1.51 0.37 -2.40; O 2.61 -1.09 -0.84; Si 0.38 -0.77 2.93; Si 1.22 2.72 -0.77; Si -2.45 0.48 1.86; O 1.64 1.81 -2.10; Si 2.65 1.09 1.63; Hf 1.59 -2.86 -0.57; Hf -0.98 -1.53 -3.02"}, "hops": [{"top_eV": 1.04, "neighbours_at_the_top_Å": "O 2.35, O 2.46, O 2.59, O 2.66, O 2.80", "next_site_eV": 0.52, "neighbours_there_Å": "O 2.39, O 2.45, O 2.60, O 2.76, O 2.92, O 3.00", "guest_moves_Å": 3.1, "film's_largest_move_Å": 0.4}, {"top_eV": 0.83, "neighbours_at_the_top_Å": "O 2.27, O 2.36, O 2.40, O 2.79", "next_site_eV": 0.34, "neighbours_there_Å": "O 2.38, O 2.44, O 2.48, O 2.59, O 2.82, O 2.96, O 3.14", "guest_moves_Å": 2.4, "film's_largest_move_Å": 0.7, "lesser_sites_passed": 1}, {"top_eV": 0.66, "neighbours_at_the_top_Å": "O 2.29, O 2.46, O 2.49, O 2.57, O 2.84, O 2.95", "next_site_eV": 0.08, "neighbours_there_Å": "O 2.44, O 2.45, O 2.51, O 2.61, O 2.61, O 2.76, O 2.84", "guest_moves_Å": 2.6, "film's_largest_move_Å": 0.6}, {"top_eV": 0.89, "neighbours_at_the_top_Å": "O 2.44, O 2.45, O 2.50, O 2.60, O 2.63, O 2.76, O 2.78", "next_site_eV": 0.21, "neighbours_there_Å": "O 2.43, O 2.45, O 2.49, O 2.60, O 2.61, O 2.71, O 2.74", "guest_moves_Å": 0.1, "film's_largest_move_Å": 1.1}, {"top_eV": 1.97, "neighbours_at_the_top_Å": "O 2.29, O 2.46, O 2.61, O 2.83, O 2.86, O 3.07, O 3.19", "next_site_eV": 1.02, "neighbours_there_Å": "O 2.39, O 2.41, O 2.56, O 2.61, O 2.67, O 2.68, O 3.09", "guest_moves_Å": 4.2, "film's_largest_move_Å": 0.4}, {"top_eV": 3.58, "neighbours_at_the_top_Å": "O 2.33, O 2.35, O 2.40, O 2.57, O 2.74, O 2.81, O 2.83, O 2.85, O 2.95", "next_site_eV": 2.82, "neighbours_there_Å": "O 2.31, O 2.36, O 2.46, O 2.59, O 2.71, O 2.75, O 2.77, O 2.93, O 2.93, O 3.04", "guest_moves_Å": 3.8, "film's_largest_move_Å": 1.2, "lesser_sites_passed": 1}], "film's_bonds_changed_at_the_end": {"broken": {"Hf–O": 1}, "made": {"Hf–O": 1}}, "lasting_change_in_the_film_eV": 0.0}}}, "doubts": ["Some of these results are doubtful; see the notes after them."], "notes_on_the_results": {"doubts": ["In cell 3 a clearly lower chain also goes 10 Å, but was followed only as far as a shallow site, so the barrier may be too high."]}, "run_times": ["further relaxations at one charge, in r²SCAN at the searches' cutoff, in our DFT code, 3 runs (109 atoms): 59 to 103 s each on one H100.", "a stretch of the search for hops, in r²SCAN at the searches' cutoff, in our DFT code, 6 runs (109 atoms): 345 to 1,239 s each on one H100.", "searches for saddles and their ends with a learned potential, and not DFT, 6 runs (109 atoms): 215 to 623 s each on one shared H100.", "saddles from proposed paths, in r²SCAN at the searches' cutoff, in our DFT code, 3 runs (109 atoms): 48 to 189 s each on one H100.", "single points in r²SCAN, with the search for lower states, in our DFT code, 11 runs (108 to 109 atoms): 178 to 745 s each on 8 vCPUs (AMD EPYC 9755).", "single points in r²SCAN, then r²SCAN+rVV10, then PBEsol, with the search for lower states, in our DFT code, 6 runs (109 atoms): 143 to 216 s each on 8 vCPUs (AMD EPYC 9755).", "single points in HSE06, then DD-PBE0, with the search for lower states, in our DFT code, 6 runs (109 atoms): 17 to 25 s each on one H100.", "relaxations of the film with the guest taken out, in r²SCAN at the searches' cutoff, in our DFT code, 3 runs (108 atoms): 253 to 348 s each on 4 vCPUs (AMD EPYC 9755).", "bands that could complete a lower chain, in r²SCAN at the searches' cutoff, in our DFT code (109 atoms): 64 s on one H100."]}